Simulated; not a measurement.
{"material": "amorphous Al₀.₇Sm₀.₃O₁.₅ on GaN", "family": "amorphous insulators on GaN and silicon carbide", "design": {"channel": "GaN", "host": "Al", "guest": "Sm", "share": 0.3, "nitrogen": 0}, "what": "band alignment of amorphous Al₀.₇Sm₀.₃O₁.₅ on GaN(0001)", "method": "The line-up is the mean of 10 stacks in r²SCAN, and the insulator's edges are the median of 6 vibrating cells in dielectric-dependent PBE0. All were quenched with the learned potential PET-MAD. The channel's edges are HSE06's, with spin–orbit coupling. The code is our DFT code, but for the channel's lattice and spin–orbit shift and the permittivity, which are VASP's. The interfaces are abrupt, with no interlayer. A stack has a gap if r²SCAN gives it over 0.3 eV at its one k-point. The others are averaged in, and the barriers are unsound if they are the majority. VASP is version 6.6.1, in our patched build r9 for the channel, and our patched build r10 for the permittivity. Stacks and cells of the glass are tested by their structures, with limits of our own, and those that fail are left out of the means. A stack fails if no chain of bonds leads through its insulator, if it holds a molecule of N₂, or if it partly crystallised. A cell of the glass fails for either of the last two reasons, and also counts as partly crystallised if neighbouring cations' bond-order vectors q₆ overlap by over 0.5 on average. One with a bond between two anions is also run in r²SCAN on 2×2×2 k-points, and fails unless it has a gap of at least 0.5 eV there. Any that fail several tests are counted under only one. The method's own check against measurements was made without these tests. PET-MAD gives forces in two ways, as the gradient of its energy and by a quicker direct prediction, which needn't agree with it. The glass alone was quenched with the gradient. The stacks, and the glasses in the method's own check against measurements, were quenched with the direct forces. On average, the middles of the stacks' films are 96% as dense as the glass. The optical permittivity is from r²SCAN in VASP.", "check_against_measurements": {"summary": "Barriers for holes were compared with 18 photoemission values from three groups, mostly of simple oxides on GaN. A change of insulator within one group's values was 0.63 eV off, against 1.03 eV for predicting no change, but among the metal oxides alone it was hardly better than predicting no change. Barriers for electrons failed the same check (1.6 eV off, no better than no change), and oxynitrides, the interface's own dipole and the other properties are unchecked.", "properties": {"barrier for holes": {"bar": "missed, with an error in a change of 0.63 eV, where 0.5 was allowed and predicting no change gives 1.03", "least_change_taken_as_resolved": "0.65 eV"}}, "failed": {"barrier for electrons": "an error in a change of 1.63 eV, against a bar of 0.50 and 1.60 for predicting no change"}}, "known_limit": "Against 12 measured cases on GaN and SiC, ten of this method's conduction edges were within about 0.8 eV, as often high as low. MgO's was about 3 eV too low, and that of an oxide of Al and Ti 1.5 eV too high. So a change in the barrier for electrons between insulators was no better than predicting none. Where our DFT code holds a lanthanide's 4f shell in the core, it uses pslibrary's PAW files with an added f projector. That projector was set by agreement with VASP, so a repeat in VASP isn't wholly independent.", "caveats": ["The learned potential treated Sm as Y. DFT has Sm with its 4f shell in the core, so the edges leave out any 4f levels.", "By our own rule, a cell is partly crystallised if its cations' strongest Bragg peak is over half a perfect crystal's. Glassy ones have 0.15 to 0.4 of it, and some lie between.", "The hybrid's gaps of these glasses can miss those of real films by about 2 eV either way. Silica's is 9.9 eV against a measured 8.9 (Afanas'ev and Stesmans, 2000), and MgO's barriers on GaN are 2.3 eV for holes and 0.1 for electrons, against a measured 1.2 and 2.8 (Supardan and colleagues, 2019)."], "against_photoemission": "This very pair wasn't compared. In the check's Al₂O₃ on GaN, the insulator's conduction edge over the channel's valence edge is 0.13 eV above the median of 3 series of measurements (whose values span 0.8 eV), and the barrier for holes is within 0.1 eV of the median of 2 series of measurements (whose values span 0.8 eV). This design may miss by another amount.", "percent_of_stacks_with_a_gap": 100.0, "channel_gap_ev": 3.154, "values": {"electron_barrier_ev": 2.264, "hole_barrier_ev": 1.166, "insulator_gap_ev": 6.584, "density_g_cm3": 4.582, "optical_permittivity": 3.102}, "standard_errors_of_sampling": {"electron_barrier_ev": 0.152, "hole_barrier_ev": 0.165, "insulator_gap_ev": 0.075, "density_g_cm3": 0.059, "optical_permittivity": 0.031}, "tests_of_the_structures": {"stacks": {"calculated": 10, "passed": 10}, "cells_of_the_glass": {"calculated": 6, "passed": 6}}, "definitions": "The barrier for holes is the channel's valence edge less the insulator's, and that for electrons is the insulator's conduction edge less the channel's. By our own rule, the glass's valence edge passes over one filled level for every 20 anions, which in oxides usually puts it 0.2 to 0.7 eV under the highest, and with nitrogen can put it further. Its conduction edge passes over up to as many empty levels that are spread over fewer than ten atoms.", "run_times": ["r²SCAN and HSE06 on the channel's crystal in our DFT code (4 atoms): 11 s on 16 vCPUs (Intel Xeon).", "melt and quench of the insulator on the channel with PET-MAD, 10 runs (302 atoms): 640 to 1,738 s each on 16 vCPUs (AMD EPYC, Intel Xeon).", "r²SCAN relaxation of the stack in our DFT code, 10 runs (392 atoms): 414 to 1,351 s each on 16 vCPUs (Intel Xeon).", "melt, quench and vibrations of the glass with PET-MAD, on its energy's gradient, 6 runs (115 atoms): 4,129 to 4,262 s each on 4 vCPUs (AMD EPYC).", "r²SCAN relaxation of the glass in our DFT code, 6 runs (115 atoms): 127 to 180 s each on 16 vCPUs (AMD EPYC, Intel Xeon).", "levels of the glass in our DFT code, once with HSE06 and twice with dielectric-dependent PBE0, 6 runs (115 atoms): 174 to 303 s each on 16 vCPUs (AMD EPYC, Intel Xeon)."]}